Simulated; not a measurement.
{"formula": "KNi3(PO4)(P2O7)", "space_group": "P2_1/c", "property": "effective masses", "method": {"name": "r²SCAN+U without spin–orbit coupling or phonons, as the bare bands' conductivity masses, averaged over each edge's carriers at 300 K", "program": "The DFT code and BoltzTraP2 26.3.1"}, "notes": ["A carrier's mass is the harmonic mean over directions.", "The distance to the next band is the least at one k-point, among the states within 0.1 eV of the edge.", "The moments are held in their order, which a real crystal may have lost at 300 K. Another order, even of nearly the same energy, can halve or double a heavy mass.", "Values are capped at 50 mₑ. A heavier mass is only rough, and the interpolation's noise can make it far too light.", "These masses can depend strongly on the U, and with the same U two codes differed by a quarter in one of our tests. Real carriers in such a crystal may hop as small polarons, which are left out.", "Coordinates of k are in the reciprocal axes of the conventional cell.", "The remaining notes are on the crystal's structure and ground state.", "In our tests on oxides of divalent Mn or Ni, the gap in r²SCAN with a U was mostly too narrow, by up to 1.8 eV.", "r²SCAN+U can choose the wrong magnetic order, or give one to a crystal that really has none."], "caution": "Some of these results are doubtful; see the notes after them.", "values": {"electron_mass_mₑ": "over 50", "electron_masses_by_direction_mₑ": {"along c": "over 50", "along b": "over 50", "normal to the bc plane": "over 50"}, "electron_density_of_states_mass_mₑ": 31, "effective_density_of_conduction_states_at_300_K_per_cm3": 4.3e+21, "conduction_bottom_at": "zone-boundary point k = (0.5, 0, 0)", "distance_to_the_next_conduction_band_of_its_spin_eV": 0.0, "hole_mass_mₑ": 20, "hole_masses_by_direction_mₑ": {"along b": 9.6, "normal to the bc plane": 28, "along c": "over 50"}, "hole_density_of_states_mass_mₑ": 11, "effective_density_of_valence_states_at_300_K_per_cm3": 9.3e+20, "valence_top_at": "zone-boundary point k = (0, 0.5, 0)", "distance_to_the_next_valence_band_of_its_spin_eV": 0.0}, "structure": {"cell": {"a": 9.865, "b": 9.395, "c": 10.065, "beta": 119.95}, "sites": [["K", "4e", 0.0836, 0.2365, 0.0824], ["Ni", "4e", 0.2376, 0.6287, 0.8765], ["Ni", "4e", 0.4051, 0.1311, 0.8975], ["Ni", "4e", 0.4148, 0.6311, 0.2361], ["P", "4e", 0.0979, 0.5597, 0.2474], ["P", "4e", 0.2699, 0.5741, 0.5774], ["P", "4e", 0.3969, 0.1623, 0.5687], ["O", "4e", 0.0438, 0.5242, 0.8613], ["O", "4e", 0.0857, 0.7194, 0.2335], ["O", "4e", 0.1262, 0.52, 0.4188], ["O", "4e", 0.2407, 0.5212, 0.7009], ["O", "4e", 0.2483, 0.5085, 0.25], ["O", "4e", 0.2664, 0.2286, 0.4234], ["O", "4e", 0.2706, 0.7364, 0.5635], ["O", "4e", 0.3914, 0.5003, 0.0654], ["O", "4e", 0.4025, 0.2247, 0.715], ["O", "4e", 0.4177, 0.5036, 0.5845], ["O", "4e", 0.4475, 0.7295, 0.916]], "relaxed_in": "r²SCAN+U (U = 2.4 eV on Ni)", "starting_structure": "a measured one from the Crystallography Open Database"}, "ground_state": {"method": "r²SCAN+U", "program": "dft", "energy_above_hull_meV_per_atom": 0, "magnetic_order": "antiferromagnetic", "kind_of_order_is_decided_in_this_method": false}, "notes_on_the_results": {"notes": ["Electrons, whose edge lies at the zone-boundary point k = (0.5, 0, 0): 140 mₑ along c, 320 along b and 2100 normal to the bc plane, with a harmonic mean of 270. Their density-of-states mass, with all bands and valleys, is 31.1 mₑ. At the edge's own wavevector, the next band of its spin lies 0.02 eV higher. Among the states within 0.1 eV of the edge, that vertical distance falls to zero.", "Holes, whose edge lies at the zone-boundary point k = (0, 0.5, 0): 9.60 mₑ along b, 28.4 normal to the bc plane and 84 along c, with a harmonic mean of 19.8. Their density-of-states mass, with all bands and valleys, is 11.1 mₑ. At the edge's own wavevector, the next band of its spin lies 0.07 eV lower. Among the states within 0.1 eV of the edge, that vertical distance falls to zero.", "A check of the slopes at some points suggests that the interpolation makes the electrons about 9% too heavy.", "The remaining notes are on the crystal's structure and ground state.", "The magnetic order is undecided, since the lowest states are too close to rank with confidence.", "The gap depends on the order: in r²SCAN+U and on the same k-points, another state, with a net moment of 2.0 μB per formula unit, has a gap that is 0.15 eV narrower."], "on_the_method": {"known_error": "We have no test on magnets or on bands as narrow as its electrons' and holes', whose masses depend strongly on the functional and the U, and whose real carriers often hop as small polarons."}}, "run_times": {"this_property": ["r²SCAN+U single point with band energies, 6 runs (72 atoms, 64 k-points, spin-polarised): from 4.4 min (bands at 26 k-points) to 18 min (bands at 160 k-points) on 16 vCPUs (Intel Xeon), summing to 72 min.", "BoltzTraP2, band interpolation and Boltzmann transport (72 atoms, 44 bands, 103 irreducible k-points): 22 s on 4 vCPUs (Intel Xeon).", "Together these used 19 vCPU-hours."]}}